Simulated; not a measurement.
{"formula": "Co2Ni", "space_group": "C2/m", "property": "electric field gradients and quadrupole couplings", "method": {"name": "r²SCAN", "program": "our DFT code", "known_error": "In our tests on 74 crystals, none a known magnet or with a U, 83 quadrupole couplings lay typically 10% from the measured ones, but small ones can be far off, and in four salts with nearly degenerate d orbitals Fe's Mössbauer splittings were mostly 1.6 to 3 times too large."}, "notes": ["The gradients are for atoms at rest. Vzz is the tensor's principal value of largest size. A coupling is the size of eQVzz/h, for the isotope's tabulated quadrupole moment Q (Stone, IAEA, INDC(NDS)-0833, 2021). A site's number counts its element's sites in the structure's order.", "The gradient at Ni is less sure than the known error says. In our repeats of gradients over 0.3 × 10²¹ V/m² that passed our other checks, our DFT code's and VASP's sizes differed by over a quarter at 17 of 48 sites of Ni and 12 of 44 of Ir, against 4% of all others.", "The gradients are those of the magnetic state, whose order, uneven filling of the orbitals or slight distortion can give a site a gradient or an asymmetry that the structure's symmetry forbids. Where it makes a site's atoms differ, the largest is given. An NQR line leaves out the hyperfine field of that order, which would split it.", "The remaining notes are on the crystal's structure and ground state.", "r²SCAN puts the magnetic metals Cr, Fe and Co too low in energy beside many of their compounds, so one that has been made can seem unstable, most of all where that element is among its competing phases.", "r²SCAN can give a metal moments that are too large, or that the real one lacks, and can choose the wrong order."], "caution": "Some of these results are doubtful; see the notes after them.", "structure": {"cell": {"a": 9.082, "b": 2.459, "c": 5.883, "beta": 104.46}, "sites": [["Co", "4i", 0.0292, 0, 0.3063], ["Co", "4i", 0.3617, 0, 0.9723], ["Ni", "4i", 0.3062, 0, 0.3603]], "relaxed_in": "r²SCAN", "starting_structure": "a calculated one from the Alexandria database"}, "values": {"sites": {"Co1": {"Vzz_1e21_V_per_m2": -1.84, "asymmetry": 0.85, "Vzz_axis": "towards a neighbouring Co", "isotope": "59Co", "quadrupole_coupling_size_MHz": 18.7, "highest_NQR_line_MHz": 3.71}, "Co2": {"Vzz_1e21_V_per_m2": 2.35, "asymmetry": 0.34, "Vzz_axis": "at 59° to its shortest bond (to Co)", "isotope": "59Co", "quadrupole_coupling_size_MHz": 23.9, "highest_NQR_line_MHz": 5.05}, "Ni": {"Vzz_1e21_V_per_m2": -0.73, "asymmetry": 0.34, "isotope": "61Ni", "quadrupole_coupling_size_MHz": 2.87, "highest_NQR_line_MHz": 1.46}}}, "ground_state": {"method": "r²SCAN", "program": "our DFT code", "energy_above_hull_meV_per_atom": 34, "magnetic_order": "ferromagnetic"}, "notes_on_the_results": {"notes": ["By Löwdin's projections, Co1's d orbitals hold 7.76 electrons, and dxy + dx²−y² − (dxz + dyz)/2 − dz² is −0.06, with z along the axis of Vzz; Co2's d orbitals hold 7.77 electrons, and dxy + dx²−y² − (dxz + dyz)/2 − dz² is +0.07, with z along the axis of Vzz. These counts move charge from anions to cations, so they compare only between sites with like neighbours, and to about 0.03 electron. A positive imbalance makes Vzz more positive, but uneven p orbitals, which aren't counted, often outweigh it.", "At Ni, a coarser mesh of k-points may change the gradient by up to a quarter, or by 0.04 × 10²¹ V/m² where it is small.", "Where the asymmetry is near 1, Vzz's sign and axis say little.", "The remaining notes are on the crystal's structure and ground state.", "Another structure of this formula, one from Alexandria in space group Cmcm, lies 19 meV per atom below the crystal."]}, "run_times": {"this_property": ["Our DFT code, r²SCAN single point with electric field gradients, 2 runs (6 atoms, spin-polarised): 50 s (3,240 k-points) and 3.4 min (7,056 k-points) on 16 vCPUs (AMD EPYC).", "Our DFT code, r²SCAN single point (6 atoms, 1,620 k-points, spin-polarised): 55 s on 16 vCPUs (AMD EPYC).", "Together these used 82 vCPU-minutes."]}}